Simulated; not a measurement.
{"formula": "HfMo2O8", "space_group": "P-3m1", "property": "relaxed structure and formation energy", "method": {"name": "r²SCAN+rVV10", "program": "dft", "known_error": "On layered crystals in our tests, it missed measured formation enthalpies by 0.08 eV per atom and volumes by 1.9% on average. Its competing phases and elements may have used any of our builds. Put on one zero, their energies agreed within 0.13 meV per atom in nine of ten, but about one magnetic run in fifty ended in another state."}, "notes": ["The values with spin–orbit coupling rest on a further run, with no atom moved. All the others leave it out.", "The hull is built from a list of measured and predicted phases of these elements, in the same method. Most of those were relaxed by a learned potential and then loosely by DFT, which in a few left the potential's cell as it was.", "In our tests the cohesive energies of 22 transition metals missed by 0.4 eV per atom on average, and a compound carries its elements' errors in proportion.", "A label such as O1 counts that element's sites, in the structure's order.", "The formation energy is relative to hcp Hf, bcc Mo and O₂ molecules.", "In a wide-gap oxide of Ti, V, Nb, Ta, Mo or W, the gap in r²SCAN+rVV10 is typically 0 to 15% below the measured edge of absorption, by our tests."], "caution": "Some of these results are doubtful; see the notes after them.", "values": {"formation_energy_eV_per_atom": -2.554, "energy_above_hull_meV_per_atom": 27, "cohesive_energy_eV_per_atom": 6.32, "band_gap_eV": 3.76, "gap_is_direct": false, "least_direct_gap_eV": 3.83, "density_g_per_cm3": 4.91, "volume_Å3_per_atom": 15.33, "magnetic_order": "none", "formation_energy_with_spin_orbit_eV_per_atom": -2.552, "band_gap_with_spin_orbit_eV": 3.69, "least_direct_gap_with_spin_orbit_eV": 3.74, "dimensions_of_bonding": 2, "is_polar": false, "nearest_neighbours_Å": {"Mo–O": 1.7, "Hf–O": 2.06}, "neighbours": {"Hf": "6 O at 2.06 Å [HfO₆ octahedron]", "Mo": "4 O (1 at 1.70 and 3 at 1.79 Å) [MoO₄ tetrahedron]", "O1": "1 Mo at 1.70 Å", "O2": "1 Mo at 1.79 Å and 1 Hf at 2.06 Å (Mo–O–Hf 164°)"}, "shortest_distances_of_other_pairs_Å": {"Hf–Mo": 3.81}, "lowest_mixture_of_other_formulas": [{"formula": "MoO3", "space_group": "P2_1/c", "share_of_atoms": 0.727, "formation_energy_eV_per_atom": -2.094}, {"formula": "HfO2", "space_group": "P2_1/c", "share_of_atoms": 0.273, "formation_energy_eV_per_atom": -3.864, "structure_is_from": "the Materials Project"}], "energy_above_that_mixture_meV_per_atom": 23}, "structure": {"cell": {"a": 5.878, "c": 5.637}, "sites": [["Hf", "1a", 0, 0, 0], ["Mo", "2d", "1/3", "2/3", 0.3065], ["O", "2d", "1/3", "2/3", 0.6082], ["O", "6i", 0.1669, 0.8331, 0.2066]], "relaxed_in": "r²SCAN+rVV10", "before_relaxation": {"source": "a calculated one from the Open Quantum Materials Database", "space_group": "P-3m1", "cell": {"a": 5.84, "c": 5.905}, "sites": [["Hf", "1a", 0, 0, 0], ["Mo", "2d", "1/3", "2/3", 0.3008], ["O", "2d", "1/3", "2/3", 0.5931], ["O", "6i", 0.1654, 0.8346, 0.2003]]}}, "notes_on_the_results": {"notes": ["A learned potential took the relaxation's first steps, and DFT finished it. Its relaxation looked for no distortion of lower symmetry, except any that an order of spins or orbitals brings. A separate calculation of its harmonic phonons, in the same method, gave an imaginary mode. That may mean that the crystal would distort at 0 K. These values are for the structure as given.", "Through its 6 O, Hf shares corners with 6 Mo. Through its 4 O, Mo shares corners with 3 Hf.", "The strongest bonds, judged by their lengths, form layers, and the shortest contact between those is O–O at 3.12 Å.", "The crystal lies 27 meV per atom above another structure of this formula, one from the Materials Project in space group C2/c. That structure has a formation energy of −2.580 eV per atom and 12.7 Å³ per atom, and is listed with 22 atoms in its primitive cell. On its own mesh of k-points, that structure's gap is 3.3 eV in r²SCAN+rVV10.", "The MoO₃ in the mixture lies 24 meV per atom below a measured form, which is in space group Pnma (COD 9014987).", "No moments survive from a start with parallel spins.", "The band gap is indirect, from a point near k = (0, 0.33, 0.16) to Γ. The least direct gap lies at Γ. Here k is in the reciprocal axes of the conventional cell."]}, "run_times": {"relaxation_and_ground_state": ["The learned potential PET-MAD, first guess at the structure, which DFT may not use (11 atoms): 13 s on 4 vCPUs (AMD EPYC).", "r²SCAN+rVV10 single point, 2 runs (11 atoms): 6 s (48 k-points) and 10 s (4×4×4 k-mesh, spin-polarised) on 4 vCPUs (AMD EPYC).", "r²SCAN+rVV10 relaxation (11 atoms, 4×4×4 k-mesh, 14 steps): 26 s on 4 vCPUs (AMD EPYC).", "r²SCAN+rVV10 relaxation (11 atoms, 336 k-points, 2 steps): 6 s on 16 vCPUs (AMD EPYC).", "r²SCAN+rVV10 single point with band energies, 3 runs (11 atoms, 4×4×4 k-mesh): from 7 s (bands at 12 k-points) to 13 s (bands at 52 k-points) on 4 vCPUs (AMD EPYC), summing to 29 s.", "r²SCAN+rVV10+SOC single point with band energies (11 atoms, 48 k-points, bands at 9 k-points): 7 s on 16 vCPUs (AMD EPYC).", "Together these used 9.1 vCPU-minutes."]}}